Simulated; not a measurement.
{"series": "Core levels after adsorption of triazole on hydroxylated crystalline oxides", "what_changes": "the oxide", "about": "These values are gathered from the members' own records, and the series may have further members that aren't given here. A pair of members is compared in the methods that have both. The methods disagree on it if two put it in opposite orders, each by more than any stated margin, and it's otherwise too close to tell if one is within that margin. Signs are counted likewise. A percentage is null where the mean size is within the margin. Agreement between methods doesn't show that they're right.", "quantities": [{"quantity": "N 1s binding energy from the clean face's vacuum level, in eV", "methods_and_checks": ["Plane-wave PAW DFT in VASP 6.6.1, as the difference of total energies with and without a core hole, corrected on a surface for the hole's periodic images. Each functional takes the same structure, which r²SCAN+rVV10 in our DFT code relaxed, mostly from a learned potential's proposal. Each element's binding energies are tied to one measured line, so the functionals' agreement on their size shows little, and it's their changes between members that test them. The runs have a frozen core, and on our test molecules r²SCAN's 2p shifts of Al, Si, P and S were on average 6 to 7% larger than all-electron PySCF's, by up to 0.6 eV, and some metals' were off by as large a share or more. A small shift whose initial- and final-state parts nearly cancel can be off by a larger one. A member with unlike atoms of an element gives the sort that its note names. Unless the quantity names an element, that atom can be of another element from one member to the next, as the one that binds comes first. Outside metals each face has its own zero, its vacuum level, so a change of binding energy between faces includes that of their potentials, and spectra wouldn't show it as it stands. Members can differ in their site and coverage, and their own records have the known errors."], "members": [{"member": "hydroxylated α-Al₂O₃(0001), with 15.3 bridging OH per nm²", "note": "1s of N in triazole (which has no bond to the surface), bonded to H, C and N", "r²SCAN": 405.46, "HSE06": 405.5, "PBEsol": 405.49}, {"member": "α-cristobalite SiO₂(101) with 4.9 single silanols per nm²", "note": "1s of N in triazole (which has no bond to the surface), bonded to H, C and N; its sort is unchecked against measurements", "r²SCAN": 407.58, "HSE06": 407.62, "PBEsol": 407.59}, {"member": "hydroxylated anatase TiO₂(001), with 4.7 terminal OH per nm²", "note": "1s of N in triazole, bonded to C and N, and to Ti of the surface", "r²SCAN": 405.76, "HSE06": 405.89, "PBEsol": 405.8}, {"member": "hydroxylated monoclinic ZrO₂(-111), with 4.5 bridging OH per nm²", "note": "1s of N in triazole, bonded to C and N, and to Zr of the surface; its sort is unchecked against measurements", "r²SCAN": 405.09, "HSE06": 405.19, "PBEsol": 405.16}, {"member": "hydroxylated monoclinic HfO₂(-111), with 2.3 terminal OH and 2.3 bridging OH per nm²", "note": "1s of N in triazole, bonded to C and N, and to Hf of the surface; its sort is unchecked against measurements", "r²SCAN": 405.43, "HSE06": 405.52, "PBEsol": 405.49}]}, {"quantity": "shift from free triazole's N bonded to H, C and N, in eV", "methods_and_checks": ["Plane-wave PAW DFT in VASP 6.6.1, as the difference of total energies with and without a core hole, corrected on a surface for the hole's periodic images. Each functional takes the same structure, which r²SCAN+rVV10 in our DFT code relaxed, mostly from a learned potential's proposal. Each element's binding energies are tied to one measured line, so the functionals' agreement on their size shows little, and it's their changes between members that test them. The runs have a frozen core, and on our test molecules r²SCAN's 2p shifts of Al, Si, P and S were on average 6 to 7% larger than all-electron PySCF's, by up to 0.6 eV, and some metals' were off by as large a share or more. A small shift whose initial- and final-state parts nearly cancel can be off by a larger one. A member with unlike atoms of an element gives the sort that its note names. Unless the quantity names an element, that atom can be of another element from one member to the next, as the one that binds comes first. Outside metals each face has its own zero, its vacuum level, so a change of binding energy between faces includes that of their potentials, and spectra wouldn't show it as it stands. Members can differ in their site and coverage, and their own records have the known errors."], "members": [{"member": "hydroxylated α-Al₂O₃(0001), with 15.3 bridging OH per nm²", "note": "1s of N in triazole (which has no bond to the surface), bonded to H, C and N; counted from free triazole's N bonded to H, C and N", "r²SCAN": -2.18, "HSE06": -2.18, "PBEsol": -2.21}, {"member": "α-cristobalite SiO₂(101) with 4.9 single silanols per nm²", "note": "1s of N in triazole (which has no bond to the surface), bonded to H, C and N; counted from free triazole's N bonded to H, C and N; its sort is unchecked against measurements", "r²SCAN": -0.06, "HSE06": -0.06, "PBEsol": -0.11}, {"member": "hydroxylated anatase TiO₂(001), with 4.7 terminal OH per nm²", "note": "1s of N in triazole, bonded to H, C and N; counted from free triazole's N bonded to H, C and N", "r²SCAN": -0.77, "HSE06": -0.7, "PBEsol": -0.86}, {"member": "hydroxylated monoclinic ZrO₂(-111), with 4.5 bridging OH per nm²", "note": "1s of N in triazole, bonded to H, C and N; counted from free triazole's N bonded to H, C and N; its sort is unchecked against measurements", "r²SCAN": -1.42, "HSE06": -1.39, "PBEsol": -1.5}, {"member": "hydroxylated monoclinic HfO₂(-111), with 2.3 terminal OH and 2.3 bridging OH per nm²", "note": "1s of N in triazole, bonded to H, C and N; counted from free triazole's N bonded to H, C and N; its sort is unchecked against measurements", "r²SCAN": -1.1, "HSE06": -1.08, "PBEsol": -1.18}], "agreement": {"margin": 0.1, "all methods": {"on_each_member's_sign": {"agree": 4, "disagree": 0, "too_close_to_tell": 1}, "on_each_pair's_order": {"agree": 10, "disagree": 0}}, "HSE06 against r²SCAN": {"on_each_member's_sign": {"agree": 4, "disagree": 0, "too_close_to_tell": 1}, "on_each_pair's_order": {"agree": 10, "disagree": 0}, "mean_difference": 0.024, "mean_absolute_difference_as_percent_of_the_mean_size": 2.2, "mean_absolute_difference_in_changes_between_members_as_percent_of_their_mean_size": 3.5}, "PBEsol against r²SCAN": {"on_each_member's_sign": {"agree": 4, "disagree": 0, "too_close_to_tell": 1}, "on_each_pair's_order": {"agree": 10, "disagree": 0}, "mean_difference": -0.066, "mean_absolute_difference_as_percent_of_the_mean_size": 6.0, "mean_absolute_difference_in_changes_between_members_as_percent_of_their_mean_size": 3.1}}}, {"quantity": "C 1s binding energy from the clean face's vacuum level, in eV", "methods_and_checks": ["Plane-wave PAW DFT in VASP 6.6.1, as the difference of total energies with and without a core hole, corrected on a surface for the hole's periodic images. Each functional takes the same structure, which r²SCAN+rVV10 in our DFT code relaxed, mostly from a learned potential's proposal. Each element's binding energies are tied to one measured line, so the functionals' agreement on their size shows little, and it's their changes between members that test them. The runs have a frozen core, and on our test molecules r²SCAN's 2p shifts of Al, Si, P and S were on average 6 to 7% larger than all-electron PySCF's, by up to 0.6 eV, and some metals' were off by as large a share or more. A small shift whose initial- and final-state parts nearly cancel can be off by a larger one. A member with unlike atoms of an element gives the sort that its note names. Unless the quantity names an element, that atom can be of another element from one member to the next, as the one that binds comes first. Outside metals each face has its own zero, its vacuum level, so a change of binding energy between faces includes that of their potentials, and spectra wouldn't show it as it stands. Members can differ in their site and coverage, and their own records have the known errors."], "members": [{"member": "hydroxylated α-Al₂O₃(0001), with 15.3 bridging OH per nm²", "note": "1s of C in triazole (which has no bond to the surface), bonded to H and 2 N; the mean of 1 at 290.84 and 1 at 291.27 in r²SCAN", "r²SCAN": 291.06, "HSE06": 291.15, "PBEsol": 291.04}, {"member": "α-cristobalite SiO₂(101) with 4.9 single silanols per nm²", "note": "1s of C in triazole (which has no bond to the surface), bonded to H and 2 N; the mean of 1 at 292.54 and 1 at 292.97 in r²SCAN; its sort is unchecked against measurements", "r²SCAN": 292.75, "HSE06": 292.86, "PBEsol": 292.72}, {"member": "hydroxylated anatase TiO₂(001), with 4.7 terminal OH per nm²", "note": "1s of C in triazole, bonded to H and 2 N; the mean of 1 at 291.92 and 1 at 292.38 in r²SCAN", "r²SCAN": 292.15, "HSE06": 292.31, "PBEsol": 292.06}, {"member": "hydroxylated monoclinic ZrO₂(-111), with 4.5 bridging OH per nm²", "note": "1s of C in triazole, bonded to H and 2 N; the mean of 1 at 291.32 and 1 at 291.78 in r²SCAN; its sort is unchecked against measurements", "r²SCAN": 291.55, "HSE06": 291.69, "PBEsol": 291.49}, {"member": "hydroxylated monoclinic HfO₂(-111), with 2.3 terminal OH and 2.3 bridging OH per nm²", "note": "1s of C in triazole, bonded to H and 2 N; the mean of 1 at 291.63 and 1 at 292.09 in r²SCAN; its sort is unchecked against measurements", "r²SCAN": 291.86, "HSE06": 292.0, "PBEsol": 291.8}], "agreement": {"margin": 0.1, "all methods": {"on_each_member's_sign": {"agree": 5, "disagree": 0}, "on_each_pair's_order": {"agree": 10, "disagree": 0}}, "HSE06 against r²SCAN": {"on_each_member's_sign": {"agree": 5, "disagree": 0}, "on_each_pair's_order": {"agree": 10, "disagree": 0}, "mean_difference": 0.128, "mean_absolute_difference_as_percent_of_the_mean_size": 0.0, "mean_absolute_difference_in_changes_between_members_as_percent_of_their_mean_size": 4.3}, "PBEsol against r²SCAN": {"on_each_member's_sign": {"agree": 5, "disagree": 0}, "on_each_pair's_order": {"agree": 10, "disagree": 0}, "mean_difference": -0.052, "mean_absolute_difference_as_percent_of_the_mean_size": 0.0, "mean_absolute_difference_in_changes_between_members_as_percent_of_their_mean_size": 4.3}}}, {"quantity": "shift from free triazole's C bonded to H and 2 N, in eV", "methods_and_checks": ["Plane-wave PAW DFT in VASP 6.6.1, as the difference of total energies with and without a core hole, corrected on a surface for the hole's periodic images. Each functional takes the same structure, which r²SCAN+rVV10 in our DFT code relaxed, mostly from a learned potential's proposal. Each element's binding energies are tied to one measured line, so the functionals' agreement on their size shows little, and it's their changes between members that test them. The runs have a frozen core, and on our test molecules r²SCAN's 2p shifts of Al, Si, P and S were on average 6 to 7% larger than all-electron PySCF's, by up to 0.6 eV, and some metals' were off by as large a share or more. A small shift whose initial- and final-state parts nearly cancel can be off by a larger one. A member with unlike atoms of an element gives the sort that its note names. Unless the quantity names an element, that atom can be of another element from one member to the next, as the one that binds comes first. Outside metals each face has its own zero, its vacuum level, so a change of binding energy between faces includes that of their potentials, and spectra wouldn't show it as it stands. Members can differ in their site and coverage, and their own records have the known errors."], "members": [{"member": "hydroxylated α-Al₂O₃(0001), with 15.3 bridging OH per nm²", "note": "1s of C in triazole (which has no bond to the surface), bonded to H and 2 N; the mean of 1 at -1.28 and 1 at -1.49 in r²SCAN; counted from free triazole's C bonded to H and 2 N (the one at 292.12 eV in r²SCAN, 1.32 and 1.36 Å from its heavy neighbours) and free triazole's C bonded to H and 2 N (the one at 292.76 eV in r²SCAN, 1.32 and 1.34 Å from its heavy neighbours)", "r²SCAN": -1.38, "HSE06": -1.39, "PBEsol": -1.42}, {"member": "α-cristobalite SiO₂(101) with 4.9 single silanols per nm²", "note": "1s of C in triazole (which has no bond to the surface), bonded to H and 2 N; the mean of 1 at 0.42 and 1 at 0.21 in r²SCAN; counted from free triazole's C bonded to H and 2 N (the one at 292.12 eV in r²SCAN, 1.32 and 1.36 Å from its heavy neighbours) and free triazole's C bonded to H and 2 N (the one at 292.76 eV in r²SCAN, 1.32 and 1.34 Å from its heavy neighbours); its sort is unchecked against measurements", "r²SCAN": 0.31, "HSE06": 0.32, "PBEsol": 0.26}, {"member": "hydroxylated anatase TiO₂(001), with 4.7 terminal OH per nm²", "note": "1s of C in triazole, bonded to H and 2 N; the mean of 1 at -0.20 and 1 at -0.38 in r²SCAN; counted from free triazole's C bonded to H and 2 N (the one at 292.12 eV in r²SCAN, 1.32 and 1.36 Å from its heavy neighbours) and free triazole's C bonded to H and 2 N (the one at 292.76 eV in r²SCAN, 1.32 and 1.34 Å from its heavy neighbours)", "r²SCAN": -0.29, "HSE06": -0.23, "PBEsol": -0.4}, {"member": "hydroxylated monoclinic ZrO₂(-111), with 4.5 bridging OH per nm²", "note": "1s of C in triazole, bonded to H and 2 N; the mean of 1 at -0.80 and 1 at -0.98 in r²SCAN; counted from free triazole's C bonded to H and 2 N (the one at 292.12 eV in r²SCAN, 1.32 and 1.36 Å from its heavy neighbours) and free triazole's C bonded to H and 2 N (the one at 292.76 eV in r²SCAN, 1.32 and 1.34 Å from its heavy neighbours); its sort is unchecked against measurements", "r²SCAN": -0.89, "HSE06": -0.85, "PBEsol": -0.98}, {"member": "hydroxylated monoclinic HfO₂(-111), with 2.3 terminal OH and 2.3 bridging OH per nm²", "note": "1s of C in triazole, bonded to H and 2 N; the mean of 1 at -0.48 and 1 at -0.67 in r²SCAN; counted from free triazole's C bonded to H and 2 N (the one at 292.12 eV in r²SCAN, 1.32 and 1.36 Å from its heavy neighbours) and free triazole's C bonded to H and 2 N (the one at 292.76 eV in r²SCAN, 1.32 and 1.34 Å from its heavy neighbours); its sort is unchecked against measurements", "r²SCAN": -0.58, "HSE06": -0.54, "PBEsol": -0.66}], "agreement": {"margin": 0.1, "all methods": {"on_each_member's_sign": {"agree": 5, "disagree": 0}, "on_each_pair's_order": {"agree": 10, "disagree": 0}}, "HSE06 against r²SCAN": {"on_each_member's_sign": {"agree": 5, "disagree": 0}, "on_each_pair's_order": {"agree": 10, "disagree": 0}, "mean_difference": 0.028, "mean_absolute_difference_as_percent_of_the_mean_size": 4.6, "mean_absolute_difference_in_changes_between_members_as_percent_of_their_mean_size": 4.3}, "PBEsol against r²SCAN": {"on_each_member's_sign": {"agree": 5, "disagree": 0}, "on_each_pair's_order": {"agree": 10, "disagree": 0}, "mean_difference": -0.074, "mean_absolute_difference_as_percent_of_the_mean_size": 10.7, "mean_absolute_difference_in_changes_between_members_as_percent_of_their_mean_size": 4.5}}}, {"quantity": "shift from free triazole's N bonded to C and N, in eV", "methods_and_checks": ["Plane-wave PAW DFT in VASP 6.6.1, as the difference of total energies with and without a core hole, corrected on a surface for the hole's periodic images. Each functional takes the same structure, which r²SCAN+rVV10 in our DFT code relaxed, mostly from a learned potential's proposal. Each element's binding energies are tied to one measured line, so the functionals' agreement on their size shows little, and it's their changes between members that test them. The runs have a frozen core, and on our test molecules r²SCAN's 2p shifts of Al, Si, P and S were on average 6 to 7% larger than all-electron PySCF's, by up to 0.6 eV, and some metals' were off by as large a share or more. A small shift whose initial- and final-state parts nearly cancel can be off by a larger one. A member with unlike atoms of an element gives the sort that its note names. Unless the quantity names an element, that atom can be of another element from one member to the next, as the one that binds comes first. Outside metals each face has its own zero, its vacuum level, so a change of binding energy between faces includes that of their potentials, and spectra wouldn't show it as it stands. Members can differ in their site and coverage, and their own records have the known errors."], "members": [{"member": "hydroxylated α-Al₂O₃(0001), with 15.3 bridging OH per nm²", "note": "1s of N in triazole (which has no bond to the surface), bonded to C and N; counted from free triazole's N bonded to C and N", "r²SCAN": -1.39, "HSE06": -1.41, "PBEsol": -1.4}, {"member": "α-cristobalite SiO₂(101) with 4.9 single silanols per nm²", "note": "1s of N in triazole (which has no bond to the surface), bonded to C and N; counted from free triazole's N bonded to C and N; its sort is unchecked against measurements", "r²SCAN": 0.36, "HSE06": 0.34, "PBEsol": 0.33}, {"member": "hydroxylated anatase TiO₂(001), with 4.7 terminal OH per nm²", "note": "1s of N in triazole, bonded to C and N, and to Ti of the surface; counted from free triazole's N bonded to C and N", "r²SCAN": -0.04, "HSE06": 0.01, "PBEsol": -0.12}, {"member": "hydroxylated monoclinic ZrO₂(-111), with 4.5 bridging OH per nm²", "note": "1s of N in triazole, bonded to C and N, and to Zr of the surface; counted from free triazole's N bonded to C and N; its sort is unchecked against measurements", "r²SCAN": -0.7, "HSE06": -0.69, "PBEsol": -0.75}, {"member": "hydroxylated monoclinic HfO₂(-111), with 2.3 terminal OH and 2.3 bridging OH per nm²", "note": "1s of N in triazole, bonded to C and N, and to Hf of the surface; counted from free triazole's N bonded to C and N; its sort is unchecked against measurements", "r²SCAN": -0.36, "HSE06": -0.35, "PBEsol": -0.42}], "agreement": {"margin": 0.1, "all methods": {"on_each_member's_sign": {"agree": 4, "disagree": 0, "too_close_to_tell": 1}, "on_each_pair's_order": {"agree": 10, "disagree": 0}}, "HSE06 against r²SCAN": {"on_each_member's_sign": {"agree": 4, "disagree": 0, "too_close_to_tell": 1}, "on_each_pair's_order": {"agree": 10, "disagree": 0}, "mean_difference": 0.006, "mean_absolute_difference_as_percent_of_the_mean_size": 3.9, "mean_absolute_difference_in_changes_between_members_as_percent_of_their_mean_size": 4.1}, "PBEsol against r²SCAN": {"on_each_member's_sign": {"agree": 4, "disagree": 0, "too_close_to_tell": 1}, "on_each_pair's_order": {"agree": 10, "disagree": 0}, "mean_difference": -0.046, "mean_absolute_difference_as_percent_of_the_mean_size": 8.1, "mean_absolute_difference_in_changes_between_members_as_percent_of_their_mean_size": 4.1}}}, {"quantity": "shift from free triazole's N bonded to 2 C, in eV", "methods_and_checks": ["Plane-wave PAW DFT in VASP 6.6.1, as the difference of total energies with and without a core hole, corrected on a surface for the hole's periodic images. Each functional takes the same structure, which r²SCAN+rVV10 in our DFT code relaxed, mostly from a learned potential's proposal. Each element's binding energies are tied to one measured line, so the functionals' agreement on their size shows little, and it's their changes between members that test them. The runs have a frozen core, and on our test molecules r²SCAN's 2p shifts of Al, Si, P and S were on average 6 to 7% larger than all-electron PySCF's, by up to 0.6 eV, and some metals' were off by as large a share or more. A small shift whose initial- and final-state parts nearly cancel can be off by a larger one. A member with unlike atoms of an element gives the sort that its note names. Unless the quantity names an element, that atom can be of another element from one member to the next, as the one that binds comes first. Outside metals each face has its own zero, its vacuum level, so a change of binding energy between faces includes that of their potentials, and spectra wouldn't show it as it stands. Members can differ in their site and coverage, and their own records have the known errors."], "members": [{"member": "hydroxylated α-Al₂O₃(0001), with 15.3 bridging OH per nm²", "note": "1s of N in triazole (which has no bond to the surface), bonded to 2 C; counted from free triazole's N bonded to 2 C", "r²SCAN": -1.37, "HSE06": -1.35, "PBEsol": -1.4}, {"member": "α-cristobalite SiO₂(101) with 4.9 single silanols per nm²", "note": "1s of N in triazole (which has no bond to the surface), bonded to 2 C; counted from free triazole's N bonded to 2 C; its sort is unchecked against measurements", "r²SCAN": 0.45, "HSE06": 0.44, "PBEsol": 0.42}, {"member": "hydroxylated anatase TiO₂(001), with 4.7 terminal OH per nm²", "note": "1s of N in triazole, bonded to 2 C; counted from free triazole's N bonded to 2 C", "r²SCAN": -0.31, "HSE06": -0.25, "PBEsol": -0.41}, {"member": "hydroxylated monoclinic ZrO₂(-111), with 4.5 bridging OH per nm²", "note": "1s of N in triazole, bonded to 2 C; counted from free triazole's N bonded to 2 C; its sort is unchecked against measurements", "r²SCAN": -0.84, "HSE06": -0.79, "PBEsol": -0.91}, {"member": "hydroxylated monoclinic HfO₂(-111), with 2.3 terminal OH and 2.3 bridging OH per nm²", "note": "1s of N in triazole, bonded to 2 C; counted from free triazole's N bonded to 2 C; its sort is unchecked against measurements", "r²SCAN": -0.63, "HSE06": -0.6, "PBEsol": -0.7}], "agreement": {"margin": 0.1, "all methods": {"on_each_member's_sign": {"agree": 5, "disagree": 0}, "on_each_pair's_order": {"agree": 10, "disagree": 0}}, "HSE06 against r²SCAN": {"on_each_member's_sign": {"agree": 5, "disagree": 0}, "on_each_pair's_order": {"agree": 10, "disagree": 0}, "mean_difference": 0.03, "mean_absolute_difference_as_percent_of_the_mean_size": 4.7, "mean_absolute_difference_in_changes_between_members_as_percent_of_their_mean_size": 4.1}, "PBEsol against r²SCAN": {"on_each_member's_sign": {"agree": 5, "disagree": 0}, "on_each_pair's_order": {"agree": 10, "disagree": 0}, "mean_difference": -0.06, "mean_absolute_difference_as_percent_of_the_mean_size": 8.3, "mean_absolute_difference_in_changes_between_members_as_percent_of_their_mean_size": 4.3}}}, {"quantity": "shift from the substrate's own line, of a surface atom that the species has changed, in eV", "methods_and_checks": ["Plane-wave PAW DFT in VASP 6.6.1, as the difference of total energies with and without a core hole, corrected on a surface for the hole's periodic images. Each functional takes the same structure, which r²SCAN+rVV10 in our DFT code relaxed, mostly from a learned potential's proposal. Each element's binding energies are tied to one measured line, so the functionals' agreement on their size shows little, and it's their changes between members that test them. The runs have a frozen core, and on our test molecules r²SCAN's 2p shifts of Al, Si, P and S were on average 6 to 7% larger than all-electron PySCF's, by up to 0.6 eV, and some metals' were off by as large a share or more. A small shift whose initial- and final-state parts nearly cancel can be off by a larger one. A member with unlike atoms of an element gives the sort that its note names. Unless the quantity names an element, that atom can be of another element from one member to the next, as the one that binds comes first. Outside metals each face has its own zero, its vacuum level, so a change of binding energy between faces includes that of their potentials, and spectra wouldn't show it as it stands. Members can differ in their site and coverage, and their own records have the known errors."], "members": [{"member": "hydroxylated anatase TiO₂(001), with 4.7 terminal OH per nm²", "note": "2p3/2 of surface Ti bonded to 5 O, and to N of the species", "r²SCAN": 0.03, "HSE06": 0.0, "PBEsol": 0.06}, {"member": "hydroxylated monoclinic ZrO₂(-111), with 4.5 bridging OH per nm²", "note": "3d5/2 of surface Zr bonded to 6 O, and to N of the species; its sort is unchecked against measurements", "r²SCAN": -0.22, "HSE06": -0.23, "PBEsol": -0.21}, {"member": "hydroxylated monoclinic HfO₂(-111), with 2.3 terminal OH and 2.3 bridging OH per nm²", "note": "4f7/2 of surface Hf bonded to 6 O, and to N of the species; its sort is unchecked against measurements", "r²SCAN": 0.11, "HSE06": 0.12, "PBEsol": 0.11}], "agreement": {"margin": 0.1, "all methods": {"on_each_member's_sign": {"agree": 2, "disagree": 0, "too_close_to_tell": 1}, "on_each_pair's_order": {"agree": 2, "disagree": 0, "too_close_to_tell": 1}}, "HSE06 against r²SCAN": {"on_each_member's_sign": {"agree": 2, "disagree": 0, "too_close_to_tell": 1}, "on_each_pair's_order": {"agree": 2, "disagree": 0, "too_close_to_tell": 1}, "mean_difference": -0.01, "mean_absolute_difference_as_percent_of_the_mean_size": 13.9, "mean_absolute_difference_in_changes_between_members_as_percent_of_their_mean_size": 12.1}, "PBEsol against r²SCAN": {"on_each_member's_sign": {"agree": 2, "disagree": 0, "too_close_to_tell": 1}, "on_each_pair's_order": {"agree": 2, "disagree": 0, "too_close_to_tell": 1}, "mean_difference": 0.0133, "mean_absolute_difference_as_percent_of_the_mean_size": 11.1, "mean_absolute_difference_in_changes_between_members_as_percent_of_their_mean_size": 9.1}}}]}